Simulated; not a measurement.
{"formula": "CrAs3", "space_group": "Im-3", "property": "band gap", "method": {"name": "HSE06, without phonons or spin–orbit coupling", "program": "dft", "known_error": "In our tests HSE06 closed several narrow gaps, of up to 0.3 eV, and an optical one of 0.75 eV. A zero can also be false where the real crystal has a lower symmetry."}, "notes": ["The run keeps the crystal's symmetry, so it could miss a gap that needs orbitals or charges to order.", "The remaining notes are on the crystal's structure and ground state.", "r²SCAN puts the magnetic metals Cr, Fe and Co too low in energy beside many of their compounds, so one that has been made can seem unstable, most of all where that element is among its competing phases.", "r²SCAN can give a metal moments that are too large, or that the real one lacks, and can choose the wrong order."], "values": {"band_gap_eV": 0.0}, "structure": {"cell": {"a": 8.664}, "sites": [["Cr", "8c", 0.25, 0.25, 0.25], ["As", "24g", 0, 0.1416, 0.3537]], "relaxed_in": "r²SCAN", "starting_structure": "a calculated one, made by putting other elements into a structure from the Materials Project or the Crystallography Open Database and relaxing it with the learned potential PET-OMat"}, "ground_state": {"method": "r²SCAN", "program": "dft", "energy_above_hull_meV_per_atom": 1, "band_gap_eV": 0.0, "magnetic_order": "ferromagnetic"}, "notes_on_the_results": {"notes": ["Neither spin has a gap at the Fermi level in HSE06."]}, "run_times": {"this_property": ["HSE06 single point with band energies (16 atoms, 4×4×4 k-mesh, bands at 1 k-point, spin-polarised): 1.7 min on 16 vCPUs (AMD EPYC).", "HSE06 single point (16 atoms, 4×4×4 k-mesh, spin-polarised): 94 s on 16 vCPUs (AMD EPYC).", "Together these used 53 vCPU-minutes."]}}